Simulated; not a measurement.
{"formula": "GaWMoO6", "space_group": "Pc", "property": "electric field gradients and quadrupole couplings", "method": {"name": "r²SCAN+U (U = 3 eV on W and 2.7 eV on Mo)", "program": "dft", "known_error": "In our tests on 74 crystals, none a known magnet or with a U, 83 quadrupole couplings lay typically 10% from the measured ones, but small ones can be far off, and in four salts with nearly degenerate d orbitals Fe's Mössbauer splittings were mostly 1.6 to 3 times too large."}, "notes": ["The gradients are for atoms at rest. Vzz is the tensor's principal value of largest size. A coupling is the size of eQVzz/h, for the isotope's tabulated quadrupole moment Q (Stone, IAEA, INDC(NDS)-0833, 2021). A site's number counts its element's sites in the structure's order.", "Spin–orbit coupling is left out, which can move the gradients at and beside W. In our tests it moved some heavy elements' by next to nothing, and Bi's in Bi₂Se₃ by over half.", "We haven't compared a gradient at W with measurement, so the known error doesn't cover it.", "The gradients are those of the magnetic state, whose order, uneven filling of the orbitals or slight distortion can give a site a gradient or an asymmetry that the structure's symmetry forbids. Where it makes a site's atoms differ, the largest is given. An NQR line leaves out the hyperfine field of that order, which would split it.", "The remaining notes are on the crystal's structure and ground state.", "The gap in r²SCAN+U may be too narrow, but a U on Mo or W can also open a gap in a crystal that is really a metal.", "The magnetic orders were compared without spin–orbit coupling, which is strong on W, and can change which is lowest.", "r²SCAN+U can choose the wrong magnetic order, or give one to a crystal that really has none.", "With a U, an order of the d orbitals can distort a crystal far more than it really does."], "caution": "Some of these results are doubtful; see the notes after them.", "values": {"sites": {"Ga": {"Vzz_1e21_V_per_m2": -3.63, "asymmetry": 0.94, "Vzz_axis": "towards a neighbouring O", "isotope": "69Ga", "quadrupole_coupling_size_MHz": 15.0, "highest_NQR_line_MHz": 8.53}, "W": {"Vzz_1e21_V_per_m2": -13.2, "asymmetry": 0.34}, "Mo": {"Vzz_1e21_V_per_m2": -10.2, "asymmetry": 0.86, "isotope": "95Mo", "quadrupole_coupling_size_MHz": 5.45, "highest_NQR_line_MHz": 1.47}, "O1": {"Vzz_1e21_V_per_m2": -4.01, "asymmetry": 0.12, "isotope": "17O", "quadrupole_coupling_size_MHz": 2.48, "highest_NQR_line_MHz": 0.742}, "O2": {"Vzz_1e21_V_per_m2": -5.54, "asymmetry": 0.55, "isotope": "17O", "quadrupole_coupling_size_MHz": 3.43, "highest_NQR_line_MHz": 0.976}, "O3": {"Vzz_1e21_V_per_m2": -3.79, "asymmetry": 0.09, "isotope": "17O", "quadrupole_coupling_size_MHz": 2.35, "highest_NQR_line_MHz": 0.703}, "O4": {"Vzz_1e21_V_per_m2": -3.73, "asymmetry": 0.22, "isotope": "17O", "quadrupole_coupling_size_MHz": 2.31, "highest_NQR_line_MHz": 0.686}, "O5": {"Vzz_1e21_V_per_m2": -3.58, "asymmetry": 0.79, "isotope": "17O", "quadrupole_coupling_size_MHz": 2.22, "highest_NQR_line_MHz": 0.608}, "O6": {"Vzz_1e21_V_per_m2": -3.83, "asymmetry": 0.15, "isotope": "17O", "quadrupole_coupling_size_MHz": 2.37, "highest_NQR_line_MHz": 0.708}}}, "structure": {"cell": {"a": 4.598, "b": 4.6, "c": 10.345, "beta": 115.74}, "sites": [["Ga", "2a", 0, 0.2484, 0], ["W", "2a", 0.3285, 0.2532, 0.3336], ["Mo", "2a", 0.665, 0.247, 0.6641], ["O", "2a", 0.0444, 0.0411, 0.838], ["O", "2a", 0.2966, 0.4573, 0.4951], ["O", "2a", 0.3586, 0.0571, 0.1658], ["O", "2a", 0.6353, 0.4482, 0.8342], ["O", "2a", 0.7005, 0.0561, 0.4988], ["O", "2a", 0.9744, 0.4424, 0.1663]], "relaxed_in": "r²SCAN+U (U = 3 eV on W and 2.7 eV on Mo)", "starting_structure": "a calculated one from the Alexandria database"}, "ground_state": {"method": "r²SCAN+U", "program": "dft", "energy_above_hull_meV_per_atom": 39, "magnetic_order": "antiferromagnetic"}, "notes_on_the_results": {"notes": ["By Löwdin's projections, Ga's p orbital along the axis of Vzz holds 0.45 electrons, and the two across it 0.43 each on average. These counts move charge from anions to cations, so they compare only between sites with like neighbours, and to about 0.03 electron. In our tests an imbalance of under 0.2 electron followed the gradient poorly.", "Where the asymmetry is near 1, Vzz's sign and axis say little.", "The remaining notes are on the crystal's structure and ground state.", "The crystal's relaxation began in space group P4_2nm with 18 atoms in the primitive cell, and didn't keep that symmetry.", "The electrons with a U may settle in several states, and this is the lowest that a search found in this cell.", "A U works against bonds between atoms of Mo or W, and favours moments in their place: in our tests with r²SCAN, it removed the pairs of MoO₂'s measured structure, and took the real La₂Mo₂O₇ from 9 to 67 meV per atom above the hull. Here such atoms have moments and lie near enough to bond, so those moments, the structure and any gap may be false, and the crystal may seem more stable than it is."]}, "run_times": {"this_property": ["r²SCAN+U single point with electric field gradients (36 atoms, 96 k-points, spin-polarised): 3.1 min on 16 vCPUs (AMD EPYC).", "r²SCAN+U single point (36 atoms, 96 k-points, spin-polarised): 3.5 min on 16 vCPUs (AMD EPYC).", "Together these used 1.8 vCPU-hours."]}}